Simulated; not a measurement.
{"property": "hyperfine couplings of a paramagnetic defect, as ESR and ENDOR would see them", "host": "wurtzite AlN", "formula": "AlN", "defect": "Ge on a site of Al next to a vacancy of N", "symbol": "Ge_Al–v_N", "charge": 1, "spin_S": "1/2", "method": "Every coupling is calculated by DFT, and not measured, in the plane-wave PAW program VASP 6.6.1 (a patched build), with the tensors as in Szász, Hornos, Marsman and Gali (Phys. Rev. B 88, 075202). Each is under its method's name: the screened hybrid HSE06; DD-PBE0, an unscreened hybrid with a share of 1/ε∞ = 0.236 of exact exchange (with ε∞ from r²SCAN in our DFT code); the meta-GGA r²SCAN; or the GGA PBEsol. With less exact exchange a trapped carrier tends to spread further. The cell has 160 sites, on r²SCAN's lattice from our DFT code, with the Γ point alone, a cutoff of 400 eV and the PAW files Al_GW, Ge_d_GW and N. The starting structure and the spin came from an earlier search over sites, shapes and spins, in r²SCAN and HSE06 in our DFT code. HSE06 relaxed it at that spin, aiming at forces under 0.05 eV/Å. Each method was then made self-consistent at that one structure and spin, from HSE06's orbitals. To show the one k-point's error, which is probably smaller in the hybrids, PBEsol was also run on a 2×2×2 Monkhorst–Pack mesh. The contact term includes VASP's perturbative term for the core's polarisation at N, which VASP finds with a GGA's potential in every method. It leaves out the frozen core's polarisation at Al and Ge. The calculation is scalar-relativistic, with no spin–orbit coupling, and so has no g shift and no orbital term. It has no vibrations either. Nuclear spins, moments and abundances are from EasySpin's table, after Stone (IAEA INDC(NDS)-0658 and 0650).", "lab_check": "For nuclei other than transition-metal guests' own, the method passed its check against 73 measured couplings of 45 centres: HSE06's median error in a coupling's size was 7%, with 65 within 30%. DD-PBE0's was 7%, r²SCAN's 10% and PBEsol's 19%. HSE06's median error in 16 measured quadrupole couplings' sizes was 8%, and 58 of 71 centres had the point group of their source's model. Signs weren't checked, and many of the measured values were read from abstracts or from others' tables. Another 8 measured centres have no finished calculation.", "known_error": "In tests in HSE06 on a few centres, the largest coupling of the atom with the most spin changed by up to 7% in a cell twice as large (5 centres, in SiC, AlN, Si₃N₄ and HfO₂), by up to 3% with a higher cutoff and finer grids (9 centres), and by under 1% when relaxed further (10). In the first two of those tests, weaker couplings changed by up to 11% and 6%. All of those were at the Γ point. For five more centres in smaller cells of InGaZnO₄, In₂O₃ and ZnO, three of them at a mean-value point, the higher cutoff and finer grids changed none by over 4%. In narrower gaps the spin reaches further, and the errors are larger: for Se⁺ in Si, in PBEsol, 512 sites on a mesh changed the nearest Si's coupling by about 20%, and a weaker one by over a factor of two. Each PAW file was tested on a few small radicals or free ions, against all-electron X2C in PySCF in the same functional, with the coupling's operator by our own code. Each isotope below has VASP's error in a for the worst test with s-like spin, and for the worst with pure p or d spin, whose a comes from polarisation alone, where there was such a test. Those errors are percentages of the all-electron HSE06 value, and a positive one lies on the side away from zero. With p or d spin, much of r²SCAN's and PBEsol's difference from HSE06 in a is this error in the core's treatment, so b and the atoms' spins compare the functionals more fairly. The field gradients weren't tested in that way. Quadrupole couplings of B, Zn, Ga, Ge and In may be somewhat off. Searching 61 defects again, with three times the random moves, found a lower state at 7 of their 183 stable charges (4%).", "definitions": "Couplings are for H = S·A·I, with the state's whole spin S, and include the sign of the isotope's magnetic moment. The isotropic part a is the contact term. The axial part b is half of the dipolar principal value of largest size, so an axial tensor has a + 2b along its axis and a − b across it. At g = 2, 28.0 MHz splits a line by 1 mT. Vzz is the electric field gradient's principal value of largest size, and η is |Vxx − Vyy|/|Vzz|. In the methods other than HSE06, b and Vzz are from the principal values whose axes lie nearest to HSE06's. An atom's spin is the net spin, in electrons, of all the space that is nearer to it than to any other atom, so a vacancy's is shared among its neighbours. The parts by angular momentum are those within its PAW sphere, which misses much of a diffuse orbital and can take in some of a neighbour's. Places are in Å from the defect's middle. They and the axes are in the Cartesian frame of the primitive cell below. A small v is a vacancy.", "notes": ["The quadrupole coupling of Al may be somewhat too small, through its PAW file."], "structure_in_HSE06": {"in_words": "One Ge lies on a 4-fold site of Al, with 3 N at 1.93 Å. A 4-fold site of N is empty, 1.83 Å from the Ge.", "atoms_as_element_x_y_z_spin": ["Ge -0.75 0.44 0.30 0.23", "Al 2.35 0.43 0.27 0.14", "Al 0.80 -2.26 0.27 0.14", "N -0.84 2.27 -0.29 0.05", "N -2.37 -0.41 -0.29 0.05", "N -0.84 0.48 2.23 0.06", "Al 0.79 -0.46 -2.29 0.12"]}, "spin_on_all_atoms_by_element": {"HSE06": {"Al": 0.45, "Ge": 0.23, "N": 0.33}, "DD-PBE0": {"Al": 0.45, "Ge": 0.23, "N": 0.33}, "r²SCAN": {"Al": 0.44, "Ge": 0.22, "N": 0.33}, "PBEsol": {"Al": 0.44, "Ge": 0.21, "N": 0.34}, "PBEsol on the mesh": {"Al": 0.45, "Ge": 0.21, "N": 0.34}}, "isotopes": {"⁷³Ge": {"I": "9/2", "γ/2π_MHz/T": -1.49, "Q_barn": -0.19, "natural_abundance_percent": 7.73, "tests_on_radicals": {"with s-like spin": {"all_electron_a_in_HSE06_MHz": -209, "VASP's_error_percent": {"HSE06": -3, "r²SCAN": -4, "PBEsol": 0}}, "with pure p spin": {"all_electron_a_in_HSE06_MHz": -60.2, "VASP's_error_percent": {"HSE06": -12, "r²SCAN": -18, "PBEsol": 1}}, "VASP's_error_in_b_in_HSE06_percent": -1}}, "²⁷Al": {"I": "5/2", "γ/2π_MHz/T": 11.103, "Q_barn": 0.1466, "natural_abundance_percent": 100.0, "tests_on_radicals": {"with s-like spin": {"all_electron_a_in_HSE06_MHz": 640, "VASP's_error_percent": {"HSE06": -1, "r²SCAN": -5, "PBEsol": 0}}, "with pure p spin": {"all_electron_a_in_HSE06_MHz": -118, "VASP's_error_percent": {"HSE06": 4, "r²SCAN": 11, "PBEsol": -4}}, "VASP's_error_in_b_in_HSE06_percent": 0}}, "¹⁴N": {"I": "1", "γ/2π_MHz/T": 3.078, "Q_barn": 0.02044, "natural_abundance_percent": 99.632, "tests_on_radicals": {"with s-like spin": {"all_electron_a_in_HSE06_MHz": 127, "VASP's_error_percent": {"HSE06": 2, "r²SCAN": 13, "PBEsol": 5}}, "with pure p spin": {"all_electron_a_in_HSE06_MHz": 26.2, "VASP's_error_percent": {"HSE06": 6, "r²SCAN": 67, "PBEsol": 22}}, "VASP's_error_in_b_in_HSE06_percent": 3}}}, "about_the_shells": "No symmetry was imposed on the runs. The approximate point group has those of the crystal's operations that keep the nearby atoms within 0.07 Å (0.2 Å in a flexible network, if its bonds match), and the main spins and their couplings within 15%, in HSE06 or on a mesh if one was run. Spins and tensors are averaged over it, since the supercell and its k-point often have less symmetry than the defect. Where they split like nuclei by more than that, the group found is too low. A shell is the nuclei of one element that lie about as far from the defect's middle and whose principal values match within about 5% of the largest, by symmetry or by chance. Its values are their mean, and its place, neighbours and axis are those of one of them. Only the defect's own atoms, those with the most spin and the most strongly coupled are given, and none that lies nearly as close to the defect's image in the next cell. The values are for one frozen structure, whose spin can be gathered on fewer atoms than ESR finds. A real centre that hops or tunnels between like distortions shows their average, and one on another of the host's sites may differ.", "approximate_point_group": "Cs", "shells": [{"nucleus": "⁷³Ge", "count": 1, "role": "the defect's own and the one with the most spin in HSE06", "place_Å": "-0.75 0.44 0.30", "neighbours": "3 N at 1.93 Å", "spin_on_each_atom": {"HSE06": 0.226, "DD-PBE0": 0.225, "r²SCAN": 0.225, "PBEsol": 0.214, "PBEsol on the mesh": 0.212}, "spin_in_its_sphere_in_HSE06": {"s": 0.114, "p": 0.081, "d": -0.001}, "isotropic_a_MHz": {"HSE06": -414, "DD-PBE0": -413, "r²SCAN": -417, "PBEsol": -395, "PBEsol on the mesh": -398}, "axial_b_MHz": {"HSE06": -9.6, "DD-PBE0": -9.58, "r²SCAN": -9.49, "PBEsol": -8.23, "PBEsol on the mesh": -7.99}, "principal_values_in_HSE06_MHz": [-433, -405, -404], "axis_of_b_in_HSE06": "0.83 -0.48 -0.28", "quadrupole_coupling_eQVzz/h_MHz": {"HSE06": 37.4, "DD-PBE0": 37.2, "r²SCAN": 37.7, "PBEsol": 30.5, "PBEsol on the mesh": 30.9}, "η_in_HSE06": 0.1}, {"nucleus": "²⁷Al", "count": 2, "place_Å": "0.80 -2.26 0.27", "from_the_nearest_atom_with_the_most_spin_Å": 3.11, "neighbours": "3 N at 1.86 to 1.89 Å", "spin_on_each_atom": {"HSE06": 0.142, "DD-PBE0": 0.142, "r²SCAN": 0.142, "PBEsol": 0.135, "PBEsol on the mesh": 0.137}, "spin_in_its_sphere_in_HSE06": {"s": 0.013, "p": 0.022, "d": 0.008}, "isotropic_a_MHz": {"HSE06": 110, "DD-PBE0": 110, "r²SCAN": 119, "PBEsol": 113, "PBEsol on the mesh": 119}, "axial_b_MHz": {"HSE06": 10.0, "DD-PBE0": 9.97, "r²SCAN": 10.3, "PBEsol": 9.29, "PBEsol on the mesh": 9.55}, "principal_values_in_HSE06_MHz": [130, 101, 98.7], "axis_of_b_in_HSE06": "0.33 0.83 -0.44", "quadrupole_coupling_eQVzz/h_MHz": {"HSE06": 13.5, "DD-PBE0": 13.5, "r²SCAN": 12.7, "PBEsol": 13.0, "PBEsol on the mesh": 12.9}, "η_in_HSE06": 0.35}, {"nucleus": "²⁷Al", "count": 1, "place_Å": "0.79 -0.46 -2.29", "from_the_nearest_atom_with_the_most_spin_Å": 3.14, "neighbours": "3 N at 1.86 to 1.87 Å", "spin_on_each_atom": {"HSE06": 0.116, "DD-PBE0": 0.116, "r²SCAN": 0.116, "PBEsol": 0.114, "PBEsol on the mesh": 0.111}, "spin_in_its_sphere_in_HSE06": {"s": 0.008, "p": 0.018, "d": 0.006}, "isotropic_a_MHz": {"HSE06": 69.4, "DD-PBE0": 69.8, "r²SCAN": 77.4, "PBEsol": 78.6, "PBEsol on the mesh": 73.4}, "axial_b_MHz": {"HSE06": 8.69, "DD-PBE0": 8.69, "r²SCAN": 8.86, "PBEsol": 8.48, "PBEsol on the mesh": 8.1}, "principal_values_in_HSE06_MHz": [86.8, 61.0, 60.5], "axis_of_b_in_HSE06": "0.24 -0.14 0.96", "quadrupole_coupling_eQVzz/h_MHz": {"HSE06": 18.1, "DD-PBE0": 18.1, "r²SCAN": 17.2, "PBEsol": 17.2, "PBEsol on the mesh": 17.3}, "η_in_HSE06": 0.14}, {"nucleus": "¹⁴N", "count": 1, "place_Å": "-0.84 0.48 2.23", "from_the_nearest_atom_with_the_most_spin_Å": 1.93, "neighbours": "3 Al at 1.89 to 1.91 Å and 1 Ge at 1.93 Å", "spin_on_each_atom": {"HSE06": 0.059, "DD-PBE0": 0.06, "r²SCAN": 0.06, "PBEsol": 0.06, "PBEsol on the mesh": 0.059}, "spin_in_its_sphere_in_HSE06": {"s": 0.007, "p": 0.037}, "isotropic_a_MHz": {"HSE06": 18.9, "DD-PBE0": 18.9, "r²SCAN": 20.5, "PBEsol": 18.5, "PBEsol on the mesh": 18.3}, "core's_part_of_a_in_HSE06_MHz": -2.57, "axial_b_MHz": {"HSE06": 2.98, "DD-PBE0": 2.99, "r²SCAN": 3.05, "PBEsol": 2.88, "PBEsol on the mesh": 2.82}, "principal_values_in_HSE06_MHz": [24.8, 15.9, 15.8], "axis_of_b_in_HSE06": "-0.39 0.22 0.89", "quadrupole_coupling_eQVzz/h_MHz": {"HSE06": 1.65, "DD-PBE0": 1.65, "r²SCAN": 1.66, "PBEsol": 1.58, "PBEsol on the mesh": 1.56}, "η_in_HSE06": 0.03}, {"nucleus": "¹⁴N", "count": 2, "place_Å": "-2.37 -0.41 -0.29", "from_the_nearest_atom_with_the_most_spin_Å": 1.93, "neighbours": "3 Al at 1.90 to 1.92 Å and 1 Ge at 1.93 Å", "spin_on_each_atom": {"HSE06": 0.049, "DD-PBE0": 0.049, "r²SCAN": 0.049, "PBEsol": 0.05, "PBEsol on the mesh": 0.049}, "spin_in_its_sphere_in_HSE06": {"s": 0.005, "p": 0.032}, "isotropic_a_MHz": {"HSE06": 14.4, "DD-PBE0": 14.4, "r²SCAN": 16.1, "PBEsol": 14.1, "PBEsol on the mesh": 15.8}, "core's_part_of_a_in_HSE06_MHz": -2.21, "axial_b_MHz": {"HSE06": 2.55, "DD-PBE0": 2.57, "r²SCAN": 2.62, "PBEsol": 2.51, "PBEsol on the mesh": 2.36}, "principal_values_in_HSE06_MHz": [19.5, 11.9, 11.9], "axis_of_b_in_HSE06": "0.99 0.09 0.13", "quadrupole_coupling_eQVzz/h_MHz": {"HSE06": 1.79, "DD-PBE0": 1.79, "r²SCAN": 1.8, "PBEsol": 1.71, "PBEsol on the mesh": 1.69}, "η_in_HSE06": 0.04}, {"nucleus": "¹⁴N", "count": 2, "place_Å": "2.33 -3.16 -0.31", "from_the_nearest_atom_with_the_most_spin_Å": 4.77, "neighbours": "4 Al at 1.86 to 1.90 Å", "spin_on_each_atom": {"HSE06": 0.045, "DD-PBE0": 0.045, "r²SCAN": 0.046, "PBEsol": 0.044, "PBEsol on the mesh": 0.043}, "spin_in_its_sphere_in_HSE06": {"s": 0.005, "p": 0.026}, "isotropic_a_MHz": {"HSE06": 13.8, "DD-PBE0": 13.7, "r²SCAN": 15.1, "PBEsol": 12.4, "PBEsol on the mesh": 13.1}, "core's_part_of_a_in_HSE06_MHz": -1.82, "axial_b_MHz": {"HSE06": 2.11, "DD-PBE0": 2.11, "r²SCAN": 2.2, "PBEsol": 2.03, "PBEsol on the mesh": 1.89}, "principal_values_in_HSE06_MHz": [18.0, 11.7, 11.6], "axis_of_b_in_HSE06": "-0.41 0.91 0.01", "quadrupole_coupling_eQVzz/h_MHz": {"HSE06": 0.14, "DD-PBE0": 0.14, "r²SCAN": 0.15, "PBEsol": 0.15, "PBEsol on the mesh": 0.14}, "η_in_HSE06": 0.34}, {"nucleus": "²⁷Al", "count": 2, "place_Å": "5.43 0.46 0.29", "from_the_nearest_atom_with_the_most_spin_Å": 6.17, "neighbours": "4 N at 1.88 to 1.90 Å", "spin_on_each_atom": {"HSE06": 0.005, "DD-PBE0": 0.005, "r²SCAN": 0.006, "PBEsol": 0.006, "PBEsol on the mesh": 0.007}, "spin_in_its_sphere_in_HSE06": {"s": 0.002, "p": 0.003, "d": 0.001}, "isotropic_a_MHz": {"PBEsol": 11.6, "PBEsol on the mesh": 17.9}, "axial_b_MHz": {"HSE06": 1.31, "DD-PBE0": 1.32, "r²SCAN": 1.37, "PBEsol": 1.32, "PBEsol on the mesh": 1.29}, "principal_values_in_HSE06_MHz": [13.9, 9.94, 9.9], "axis_of_b_in_HSE06": "0.77 0.52 0.37", "quadrupole_coupling_eQVzz/h_MHz": {"HSE06": 1.54, "DD-PBE0": 1.54, "r²SCAN": 1.52, "PBEsol": 1.48, "PBEsol on the mesh": 1.47}, "η_in_HSE06": 0.78}, {"nucleus": "¹⁴N", "count": 2, "place_Å": "0.75 -2.25 -2.79", "from_the_nearest_atom_with_the_most_spin_Å": 4.36, "neighbours": "4 Al at 1.86 to 1.92 Å", "spin_on_each_atom": {"HSE06": 0.026, "DD-PBE0": 0.026, "r²SCAN": 0.027, "PBEsol": 0.027, "PBEsol on the mesh": 0.026}, "spin_in_its_sphere_in_HSE06": {"s": 0.003, "p": 0.015}, "isotropic_a_MHz": {"HSE06": 8.9, "DD-PBE0": 8.88, "r²SCAN": 9.82, "PBEsol": 8.56, "PBEsol on the mesh": 8.15}, "core's_part_of_a_in_HSE06_MHz": -1.02, "axial_b_MHz": {"HSE06": 1.26, "DD-PBE0": 1.26, "r²SCAN": 1.3, "PBEsol": 1.22, "PBEsol on the mesh": 1.19}, "principal_values_in_HSE06_MHz": [11.4, 7.67, 7.61], "axis_of_b_in_HSE06": "0.19 0.56 0.80", "quadrupole_coupling_eQVzz/h_MHz": {"HSE06": 0.37, "DD-PBE0": 0.37, "r²SCAN": 0.4, "PBEsol": 0.37, "PBEsol on the mesh": 0.35}, "η_in_HSE06": 0.15}], "agreement_between_methods": {"about": "Each is against HSE06. The overlap is 1 − Σ|s − s′|/Σ(|s| + |s′|) over all atoms, and is 1 where their spins are the same. The counts and the mean are over the shells above that have a principal value of 5 MHz or more in HSE06, and the mean is of the changes' sizes, in the principal value whose axis lies nearest to that of HSE06's largest. DD-PBE0 has nearly HSE06's share of exact exchange in this host, so their agreement is little test.", "DD-PBE0": {"overlap_of_the_atoms'_spins": 1.0, "shells_with_the_same_sign_of_a": "8 of 8", "same_strongest_shell": true, "mean_change_in_the_largest_principal_value_percent": 0}, "r²SCAN": {"overlap_of_the_atoms'_spins": 0.99, "shells_with_the_same_sign_of_a": "8 of 8", "same_strongest_shell": true, "mean_change_in_the_largest_principal_value_percent": 8}, "PBEsol": {"overlap_of_the_atoms'_spins": 0.97, "shells_with_the_same_sign_of_a": "8 of 8", "same_strongest_shell": true, "mean_change_in_the_largest_principal_value_percent": 4}}, "host_crystal": {"space_group": "P6_3mc", "primitive_cell_Å": ["3.1071 0.0000 0.0000", "-1.5536 2.6908 0.0000", "0.0000 0.0000 4.9789"], "supercell_matrix": [[-4, 0, 0], [1, -2, 2], [2, 5, 0]], "nearest_image_Å": 12.4}, "run_times": ["a rough start in PBEsol or PBEsol+U, an HSE06 relaxation, and the couplings in HSE06 and then in the three other methods, and in PBEsol on a mesh, in VASP (159 atoms): 2,065 s on 16 vCPUs (AMD EPYC)."]}